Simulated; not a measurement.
{"formula": "Ca2MgAs2", "space_group": "Cmc2_1", "property": "point defect", "of": {"defect": "Li on Mg's site"}, "method": {"name": "HSE06 supercell at one k-point, with the atoms held where r²SCAN+rVV10 left them after a search in PBEsol, and corrected for its size", "program": "VASP 6.6.1, with our DFT code for the band gap and the permittivities, and pydefect 0.10.1 for the correction"}, "notes": ["Charges from +1 to −1 were calculated, in a supercell of 50 atoms whose images lie 11.0 Å apart. There, at one mean-value k-point, away from Γ, VASP relaxed eight defect structures with PBEsol, and then, with r²SCAN+rVV10, the best at each charge that the defect held. A relaxation stops, often at its first step in the second functional, once it is predicted to gain under 4 meV more in the first or 8 meV in the second, and that gain is counted. One that runs out of steps may have up to 50 meV left. The size correction (after Kumagai and Oba) uses a static permittivity of 14.3 to 15.1 by axis.", "Only the nearest neighbours are listed, so longer bonds may be left out.", "A shallow level's depth isn't the hybrid's own, since the model takes its mass and permittivity from the study in r²SCAN.", "The remaining notes are on the crystal's structure and ground state.", "The gap in r²SCAN+rVV10 is typically 20 to 30% too narrow, by our tests."], "caution": "Some of these results are doubtful; see the notes after them.", "values": {"host_band_gap_eV": 1.9, "stable_charges": [0, -1], "transition_levels": [{"charges": "0/-1", "above_valence_band_eV": 0.04, "below_conduction_band_eV": 1.86, "kind": "shallow acceptor"}]}, "structure": {"cell": {"a": 4.284, "b": 16.198, "c": 7.205}, "sites": [["Ca", "4a", 0, 0.0345, 0], ["Ca", "4a", 0, 0.2013, 0.3364], ["Mg", "4a", 0, 0.4022, 0.157], ["As", "4a", 0, 0.1767, 0.7513], ["As", "4a", 0, 0.4383, 0.7918]], "relaxed_in": "r²SCAN+rVV10", "starting_structure": "a calculated one, made by putting other elements into a structure from the Materials Project or the Crystallography Open Database and relaxing it with the learned potential PET-OMat"}, "ground_state": {"method": "r²SCAN+rVV10", "program": "our DFT code", "energy_above_hull_meV_per_atom": 0, "magnetic_order": "none"}, "notes_on_the_results": {"notes": ["VASP then ran HSE06 on two of the defect's structures and on the perfect cell, with the atoms held. Those are the states that were stable in r²SCAN or might become so, and the hybrid hasn't tested any other charge. The valence-band top is the perfect cell's highest level, moved by r²SCAN's step from its k-point to the true top, and the gap of 1.9 eV is HSE06's by our DFT code.", "As the Fermi level rises through the gap, the defect's charge goes from 0 to −1. (0/−1) is shallow: no deeper state of its hole was found, and a hydrogen-like model with a calculated band mass of 0.66 free-electron masses binds it by roughly 0.041 eV. No positive state was found to be stable in the gap.", "Counting from the valence-band top, the study from r²SCAN+rVV10's energies, in the same gap, has (0/−1) shallow, about 0.041 eV from the valence-band top by a hydrogen-like model.", "At a charge of −1, it has 4 As at 2.56 to 2.81 Å, where Mg had 4 As at 2.58 to 2.76 Å.", "In HSE06 some of the charge is in a band at a charge of 0, so that state is left out.", "These further numbers aren't settled. A state at a charge of 0 isn't counted, since some of the charge is in a band. If it is counted, then by HSE06's own states, at 0 and −1, (0/−1) lies 0.15 eV above the valence-band top. The energy of so spread a hole depends on the cell. At its one k-point, the perfect crystal's highest filled level lies 0.14 eV below the valence-band top, and the hole gains up to 0.10 eV by exchange with itself."], "on_the_method": {"known_error": "Only two deep acceptors' levels were checked, which were 0.06 and 0.13 eV deeper than measured."}}, "run_times": {"this_property": ["Our DFT code, r²SCAN single point, 2 runs (10 atoms): 10 s (48 k-points) and 23 s (162 k-points) on 4 vCPUs (AMD EPYC).", "Our DFT code, r²SCAN single point with band energies, 4 runs (10 atoms, 48 k-points): from 9 s (bands at 7 k-points) to 32 s (bands at 67 k-points) on 4 vCPUs (AMD EPYC), summing to 66 s.", "Our DFT code, HSE06 single point with band energies (10 atoms, 48 k-points, bands at 2 k-points): 75 s on 16 vCPUs (AMD EPYC).", "Our DFT code, r²SCAN single point with band energies (10 atoms, 80 k-points, bands at 4 k-points): 14 s on 4 vCPUs (AMD EPYC).", "Our DFT code, r²SCAN DFPT Γ-point phonons, permittivity and Born charges with their ground state (10 atoms, 60 k-points, further k-points of its own for the field's response): 41 s on 16 vCPUs (AMD EPYC).", "pydefect, finite-size charge corrections, 8 runs: 2 to 3 s each on 4 vCPUs, summing to 18 s.", "Its runs, timed or not, include those on the perfect crystal, and the semilocal search for the defect's structures."]}}